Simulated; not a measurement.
{"formula": "Y6ZrS8", "space_group": "Fm-3m", "property": "electric field gradients and quadrupole couplings", "method": {"name": "r²SCAN", "program": "dft", "known_error": "In our tests on 74 crystals, none a known magnet or with a U, 83 quadrupole couplings lay typically 10% from the measured ones, but small ones can be far off, and in four salts with nearly degenerate d orbitals Fe's Mössbauer splittings were mostly 1.6 to 3 times too large."}, "notes": ["The gradients are those of the magnetic state, whose order, uneven filling of the orbitals or slight distortion can give a site a gradient or an asymmetry that the structure's symmetry forbids."], "caution": "Some of these results are doubtful; see the notes after them.", "values": {"sites": null}, "structure": {"cell": {"a": 10.96}, "sites": [["Y", "24d", 0, 0.25, 0.25], ["Zr", "4a", 0, 0, 0], ["S", "8c", 0.25, 0.25, 0.25], ["S", "24e", 0.2453, 0, 0]], "relaxed_in": "r²SCAN", "starting_structure": "a calculated one from the Alexandria database"}, "ground_state": {"method": "r²SCAN", "program": "dft", "energy_above_hull_meV_per_atom": 40, "magnetic_order": "antiferromagnetic"}, "notes_on_the_results": {"notes": ["The gradients are for atoms at rest. Vzz is the tensor's principal value of largest size, in 10²¹ V/m², and η its asymmetry. C_Q is the size of eQVzz/h, for ³³S, which has spin 3/2 and Q = −69.4 mb (Stone, IAEA, INDC(NDS)-0833, 2021). A site's number counts its element's sites in the structure's order. None is given as a value, since a gradient at S didn't settle.", "The gradient at S1 didn't settle, since its Vzz of about −0.02 changes by 0.09 on a coarser mesh of k-points.", "The gradient at S2 didn't settle, since its Vzz of about +0.29 changes by 0.18 on a coarser mesh of k-points.", "Vzz at other sites: Y +0.86, Zr −0.40. Vzz at Zr is unsure, since it changes much with the k-points.", "The structure's symmetry would allow no gradient at S1, but the magnetic order, or a distortion too slight to be shown, breaks that symmetry.", "At another element's site that isn't called unsure, a coarser mesh of k-points may change the gradient by up to a quarter, or by 0.04 × 10²¹ V/m² where it is small.", "The remaining notes are on the crystal's structure and ground state.", "DFT often gives a metal weak moments that the real one lacks, so this one's may not be real."]}, "run_times": {"this_property": ["r²SCAN single point with electric field gradients, 2 runs (30 atoms, spin-polarised): 34 s (96 k-points) and 54 s (150 k-points) on 16 vCPUs (AMD EPYC)."]}}